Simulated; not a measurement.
{"formula": "Bi3InSn2Se8", "space_group": "C2/m", "property": "effective masses", "method": {"name": "r²SCAN+rVV10 without spin–orbit coupling or phonons, as the bare bands' conductivity masses, averaged over each edge's carriers at 300 K", "program": "The DFT code and BoltzTraP2 26.3.1", "known_error": "In our tests on two lead chalcogenides, of whose gaps spin–orbit coupling takes much, masses without it were about four times the measured ones or more."}, "notes": ["A carrier's mass is the harmonic mean over directions.", "The distance to the next band is the least at one k-point, among the states within 0.1 eV of the edge.", "Coordinates of k are in the reciprocal axes of the conventional cell.", "The remaining notes are on the crystal's structure and ground state.", "Without spin–orbit coupling, the gap in r²SCAN+rVV10 of a compound of Pb, Bi or Po can be far wider than the real one, as it is in PbTe and Bi₂Te₃.", "With spin–orbit coupling a gap in r²SCAN+rVV10 is usually too narrow, so it needn't be nearer the real one than the gap without."], "caution": "Some of these results are doubtful; see the notes after them.", "structure": {"cell": {"a": 13.636, "b": 4.123, "c": 15.429, "beta": 114.09}, "sites": [["Bi", "2a", 0, 0, 0], ["Bi", "4i", 0.3495, 0, 0.1396], ["In", "2d", 0, 0.5, 0.5], ["Sn", "4i", 0.2819, 0, 0.6428], ["Se", "4i", 0.0028, 0, 0.1918], ["Se", "4i", 0.1184, 0, 0.4648], ["Se", "4i", 0.3354, 0, 0.9365], ["Se", "4i", 0.3397, 0, 0.3209]], "relaxed_in": "r²SCAN+rVV10", "starting_structure": "a calculated one from the Open Quantum Materials Database"}, "values": {"electron_mass_mₑ": 0.18, "electron_masses_by_direction_mₑ": {"along b": 0.093, "along a": 0.16, "normal to the ab plane": 15}, "electron_density_of_states_mass_mₑ": 0.4, "effective_density_of_conduction_states_at_300_K_per_cm3": 6.2e+18, "conduction_bottom_at": "zone-boundary point k = (1, 0, 0)", "distance_to_the_next_conduction_band_eV": 0.58, "hole_mass_mₑ": 0.78, "hole_masses_by_direction_mₑ": {"along b": 0.59, "at 17° from [101]": 0.71, "at 9° from [10−1]": 1.3}, "hole_density_of_states_mass_mₑ": 1.2, "effective_density_of_valence_states_at_300_K_per_cm3": 3.3e+19, "valence_top_at": "near k = (0.67, 0, −0.34)", "distance_to_the_next_valence_band_eV": 0.18}, "ground_state": {"method": "r²SCAN+rVV10", "program": "dft", "energy_above_hull_meV_per_atom": 8, "magnetic_order": "none"}, "notes_on_the_results": {"notes": ["Spin–orbit coupling, which is left out, takes much of HSE06's gap, so the real masses may be far from these, and even several times lighter.", "Spin–orbit coupling may invert these bands, which would make these masses false."]}, "run_times": {"this_property": ["r²SCAN+rVV10 single point with band energies, 7 runs (14 atoms, 80 k-points): from 12 s (bands at 1 k-point) to 40 s (bands at 320 k-points) on 16 vCPUs (AMD EPYC), summing to 3.2 min.", "BoltzTraP2, band interpolation and Boltzmann transport (14 atoms, 4 bands, 748 irreducible k-points): 22 s on 4 vCPUs (AMD EPYC).", "Together these used 52 vCPU-minutes."]}}